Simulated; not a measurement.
{"formula": "Li4PN3", "space_group": "Cc", "property": "effective masses", "method": {"name": "r²SCAN without spin–orbit coupling or phonons, as the bare bands' conductivity masses, averaged over each edge's carriers at 300 K", "program": "The DFT code and BoltzTraP2 26.3.1", "known_error": "We have no test on bands as narrow as its holes', whose masses depend strongly on the functional, and whose real carriers often hop as small polarons, while in our tests the electrons' masses of 12 semiconductors were 8% off HSE06's."}, "notes": ["A carrier's mass is the harmonic mean over directions.", "The distance to the next band is the least at one k-point, among the states within 0.1 eV of the edge.", "Values are capped at 50 mₑ. A heavier mass is only rough, and the interpolation's noise can make it far too light.", "Coordinates of k are in the reciprocal axes of the conventional cell.", "The remaining notes are on the crystal's structure and ground state.", "The gap in r²SCAN is typically 20 to 30% too narrow, by our tests."], "structure": {"cell": {"a": 9.819, "b": 5.009, "c": 7.061, "beta": 111.47}, "sites": [["Li", "4a", 0, 0.1501, 0], ["Li", "4a", 0.075, 0.3484, 0.6811], ["Li", "4a", 0.2772, 0.3147, 0.0326], ["Li", "4a", 0.4092, 0.2463, 0.7819], ["P", "4a", 0.244, 0.1572, 0.3741], ["N", "4a", 0.091, 0.0138, 0.3145], ["N", "4a", 0.262, 0.4469, 0.297], ["N", "4a", 0.3884, 0.0113, 0.516]], "relaxed_in": "r²SCAN", "starting_structure": "a calculated one from the Alexandria database"}, "values": {"electron_mass_mₑ": 0.59, "electron_masses_by_direction_mₑ": {"at 4° from c": 0.47, "along b": 0.57, "at 4° from the normal to the bc plane": 0.83}, "electron_density_of_states_mass_mₑ": 0.59, "effective_density_of_conduction_states_at_300_K_per_cm3": 1.1e+19, "conduction_bottom_at": "Γ", "distance_to_the_next_conduction_band_eV": 1.25, "hole_mass_mₑ": 3.8, "hole_masses_by_direction_mₑ": {"along b": 1.7, "at 2° from a": 5.4, "at 2° from the normal to the ab plane": "over 50"}, "hole_density_of_states_mass_mₑ": 10, "effective_density_of_valence_states_at_300_K_per_cm3": 8.2e+20, "valence_top_at": "zone-boundary point k = (0.5, 0.5, 0)", "distance_to_the_next_valence_band_eV": 0.01}, "ground_state": {"method": "r²SCAN", "program": "dft", "energy_above_hull_meV_per_atom": 46, "magnetic_order": "none"}, "notes_on_the_results": {"notes": ["Holes, whose edge lies at the zone-boundary point k = (0.5, 0.5, 0): 1.73 mₑ along b, 5.41 at 2° from a and 58 at 2° from the normal to the ab plane, with a harmonic mean of 3.85. Their density-of-states mass, with all bands and valleys, is 10.2 mₑ. At the edge's own wavevector, the next band lies 0.25 eV lower. Among the states within 0.1 eV of the edge, that vertical distance falls to about 0.01 eV."]}, "run_times": {"this_property": ["r²SCAN single point with band energies, 5 runs (16 atoms, 60 k-points): from 6 s (bands at 93 k-points) to 17 s (bands at 320 k-points) on 16 vCPUs (AMD EPYC), summing to 59 s.", "BoltzTraP2, band interpolation and Boltzmann transport (16 atoms, 3 bands, 616 irreducible k-points): 7 s on 4 vCPUs (Intel Xeon).", "Together these used 16 vCPU-minutes."]}}